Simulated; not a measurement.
{"material": "amorphous ScYO₃ on GaAs", "family": "amorphous insulators on silicon, germanium and other cubic channels", "design": {"channel": "GaAs", "host": "Y", "guest": "Sc", "share": 0.5, "nitrogen": 0}, "what": "one cell of amorphous ScYO₃", "formula": "Sc20Y20O60", "method": "Quenched from the melt with the learned potential PET-MAD, which also gave the vibrations, and relaxed with its cell in r²SCAN (our DFT code). The gap with vibrations is from one snapshot, so its difference from the gap at rest is noisy. A gap is at Γ. It passes over one filled level for every 20 anions, and up to as many empty ones that are spread over fewer than ten atoms. The optical permittivity is from r²SCAN in VASP.", "check_against_measurements": {"summary": "This method failed its check, against internal photoemission from one group on 12 channels and photoemission from seven groups on silicon. Between channels, a change in the insulator's conduction edge over the channel's valence edge was 0.68 eV off (root mean square), where 0.5 was allowed and predicting no change gives 0.70. A change of insulator was 0.69 eV off for electrons, against 0.64, and 0.87 for holes, against 0.92. Without silica, both were about twice as far off as predicting no change. Against internal photoemission, the conduction edges of insulators other than silica lay 0.5 eV too low on silicon, on average, and 0.5 eV too high on germanium. Barriers for holes were 0.7 eV too high on average, and Al₂O₃'s and HfO₂'s on silicon 0.9 to 2.3 eV too high. Nine of the alloy channels weren't compared, SiGe among them. The channel's gap, which the barrier for electrons subtracts, is unchecked, as are the density, the permittivity and the bonds.", "properties": {}}, "caveats": ["By our own rule, a cell is partly crystallised if its cations' strongest Bragg peak is over half a perfect crystal's. Glassy ones have 0.15 to 0.4 of it, and some lie between.", "The hybrid's gaps of these glasses can miss those of real films by about 2 eV either way. Silica's is 9.9 eV against a measured 8.9 (Afanas'ev and Stesmans, 2000)."], "quench_ps": 13.8, "partly_crystallised": false, "density_g_cm3": 4.384, "optical_permittivity_zz": 3.936, "gap_ev": {"r2scan": 4.188, "hse06": 5.258, "dielectric_dependent_pbe0": 6.04, "dielectric_dependent_pbe0_with_vibrations": 5.972}, "cations": {"Sc": {"anions_around": 5.7, "median_bond_angstrom": 2.102}, "Y": {"anions_around": 6.5, "median_bond_angstrom": 2.305}}, "largest_force_left_ev_angstrom": 0.032, "structure_from_learned_potential": {"lattice_angstrom": [[11.143, 0.0, 0.0], [0.0, 11.143, 0.0], [0.0, 0.0, 11.143]], "sites_fractional": [["O", 0.2034, 0.6761, 0.2358], ["Sc", 0.9884, 0.1784, 0.4431], ["Sc", 0.9565, 0.841, 0.7661], ["O", 0.9489, 0.1785, 0.2548], ["Sc", 0.2971, 0.8145, 0.3318], ["O", 0.8222, 0.7006, 0.6706], ["Y", 0.6553, 0.5548, 0.989], ["Sc", 0.4474, 0.0618, 0.8083], ["O", 0.1023, 0.0603, 0.5589], ["Y", 0.6617, 0.8036, 0.7395], ["Y", 0.7373, 0.0471, 0.8695], ["O", 0.2599, 0.4993, 0.6789], ["O", 0.1461, 0.9171, 0.3269], ["O", 0.888, 0.0206, 0.4416], ["O", 0.029, 0.8004, 0.6025], ["Sc", 0.054, 0.7958, 0.2101], ["O", 0.8906, 0.9139, 0.9206], ["O", 0.5694, 0.1756, 0.8926], ["Sc", 0.8006, 0.5832, 0.2405], ["O", 0.6527, 0.8603, 0.9331], ["O", 0.5332, 0.4471, 0.4377], ["Sc", 0.3117, 0.0491, 0.0504], ["O", 0.229, 0.5039, 0.9491], ["O", 0.1655, 0.1668, 0.3581], ["O", 0.9436, 0.9443, 0.1641], ["O", 0.3311, 0.0122, 0.6687], ["O", 0.6173, 0.6169, 0.7984], ["O", 0.2484, 0.4205, 0.4087], ["O", 0.4096, 0.6901, 0.9957], ["Y", 0.1087, 0.5183, 0.3279], ["Y", 0.0147, 0.5724, 0.9623], ["Y", 0.0227, 0.0367, 0.977], ["O", 0.0352, 0.5579, 0.5262], ["O", 0.1077, 0.957, 0.8181], ["O", 0.9813, 0.376, 0.0234], ["O", 0.07, 0.2314, 0.8242], ["Y", 0.1696, 0.3169, 0.9876], ["O", 0.9224, 0.4433, 0.2953], ["Sc", 0.5235, 0.8261, 0.0581], ["Y", 0.6275, 0.318, 0.7454], ["O", 0.7473, 0.407, 0.8821], ["O", 0.1626, 0.1537, 0.0971], ["O", 0.9721, 0.4655, 0.7941], ["Y", 0.2499, 0.8112, 0.9067], ["Sc", 0.8522, 0.4106, 0.4768], ["O", 0.696, 0.2246, 0.1975], ["Y", 0.5932, 0.2695, 0.3848], ["Y", 0.611, 0.5715, 0.5556], ["Sc", 0.1805, 0.1029, 0.7351], ["O", 0.5544, 0.7616, 0.5775], ["Y", 0.1065, 0.3811, 0.6723], ["Y", 0.7849, 0.0558, 0.2633], ["O", 0.0891, 0.7112, 0.8366], ["Sc", 0.8089, 0.549, 0.7697], ["O", 0.3846, 0.9548, 0.4266], ["O", 0.789, 0.1938, 0.7435], ["Y", 0.3448, 0.5315, 0.1115], ["Y", 0.3799, 0.3742, 0.55], ["O", 0.753, 0.4482, 0.6269], ["O", 0.7733, 0.5861, 0.4233], ["O", 0.3367, 0.7459, 0.7409], ["O", 0.4874, 0.4459, 0.9733], ["Y", 0.1777, 0.6712, 0.6393], ["Sc", 0.4041, 0.8528, 0.5905], ["O", 0.5821, 0.9889, 0.7154], ["O", 0.1712, 0.9155, 0.0695], ["Sc", 0.5042, 0.9987, 0.2804], ["O", 0.2884, 0.745, 0.4959], ["Sc", 0.0898, 0.0668, 0.231], ["Sc", 0.2923, 0.296, 0.2832], ["Y", 0.7203, 0.0814, 0.576], ["Sc", 0.0299, 0.9163, 0.4722], ["Sc", 0.8648, 0.3195, 0.16], ["Sc", 0.2832, 0.1018, 0.4939], ["O", 0.3978, 0.2172, 0.4129], ["O", 0.7397, 0.4523, 0.1383], ["O", 0.8616, 0.1607, 0.9867], ["O", 0.9958, 0.3229, 0.5335], ["Sc", 0.908, 0.6804, 0.5122], ["O", 0.4085, 0.9391, 0.943], ["O", 0.835, 0.6503, 0.9243], ["Y", 0.8032, 0.813, 0.0611], ["O", 0.7915, 0.2484, 0.4416], ["O", 0.9642, 0.7657, 0.366], ["O", 0.6511, 0.9419, 0.1661], ["O", 0.9449, 0.6688, 0.1382], ["Sc", 0.8937, 0.2963, 0.8677], ["O", 0.4307, 0.123, 0.1619], ["O", 0.193, 0.4104, 0.1731], ["O", 0.297, 0.1504, 0.895], ["O", 0.4355, 0.3722, 0.2001], ["Y", 0.405, 0.5595, 0.8183], ["O", 0.6318, 0.0589, 0.3916], ["O", 0.417, 0.8579, 0.204], ["Y", 0.548, 0.273, 0.0738], ["O", 0.6698, 0.6873, 0.137], ["O", 0.2494, 0.2404, 0.6272], ["O", 0.8132, 0.9421, 0.703], ["O", 0.5766, 0.224, 0.5849], ["O", 0.4963, 0.453, 0.6843]]}, "structure_after_r2scan": {"lattice_angstrom": [[10.993, 0.218, 0.151], [0.218, 11.27, 0.089], [0.151, 0.089, 11.126]], "sites_fractional": [["O", 0.2081, 0.6717, 0.2392], ["Sc", 0.9883, 0.1801, 0.4427], ["Sc", 0.9586, 0.8391, 0.7684], ["O", 0.9496, 0.1798, 0.2561], ["Sc", 0.3, 0.8147, 0.3263], ["O", 0.8278, 0.7012, 0.6786], ["Y", 0.6476, 0.559, 0.9943], ["Sc", 0.4454, 0.0648, 0.8047], ["O", 0.1016, 0.0612, 0.5583], ["Y", 0.6616, 0.8062, 0.7405], ["Y", 0.7378, 0.0464, 0.8653], ["O", 0.2581, 0.4924, 0.6804], ["O", 0.1455, 0.9131, 0.326], ["O", 0.8875, 0.0271, 0.4424], ["O", 0.0315, 0.7984, 0.6024], ["Sc", 0.0532, 0.7948, 0.2129], ["O", 0.8912, 0.9111, 0.9236], ["O", 0.5663, 0.1747, 0.8903], ["Sc", 0.7976, 0.5865, 0.2426], ["O", 0.6524, 0.8618, 0.9339], ["O", 0.5372, 0.4507, 0.4401], ["Sc", 0.3156, 0.0381, 0.055], ["O", 0.2285, 0.4999, 0.9517], ["O", 0.1714, 0.1617, 0.3539], ["O", 0.9441, 0.9457, 0.1645], ["O", 0.333, 0.0082, 0.6662], ["O", 0.6156, 0.6189, 0.7988], ["O", 0.253, 0.4112, 0.4106], ["O", 0.4152, 0.6854, 0.0009], ["Y", 0.112, 0.5111, 0.3305], ["Y", 0.0143, 0.5686, 0.9626], ["Y", 0.021, 0.0316, 0.9795], ["O", 0.0393, 0.5602, 0.5241], ["O", 0.1087, 0.9528, 0.8163], ["O", 0.9807, 0.3712, 0.0238], ["O", 0.0693, 0.2319, 0.8207], ["Y", 0.1725, 0.3091, 0.9841], ["O", 0.9224, 0.4461, 0.2942], ["Sc", 0.5198, 0.8244, 0.0574], ["Y", 0.6277, 0.321, 0.7489], ["O", 0.7423, 0.4058, 0.8882], ["O", 0.1586, 0.145, 0.0915], ["O", 0.9724, 0.4653, 0.7959], ["Y", 0.2476, 0.8135, 0.9016], ["Sc", 0.849, 0.4144, 0.4767], ["O", 0.6994, 0.2277, 0.1957], ["Y", 0.5957, 0.2776, 0.3752], ["Y", 0.606, 0.574, 0.5597], ["Sc", 0.1761, 0.1009, 0.7325], ["O", 0.5601, 0.7667, 0.5775], ["Y", 0.1047, 0.3809, 0.6658], ["Y", 0.7876, 0.0565, 0.2618], ["O", 0.0901, 0.7083, 0.8381], ["Sc", 0.8055, 0.5488, 0.7742], ["O", 0.3854, 0.9503, 0.4223], ["O", 0.7909, 0.1955, 0.741], ["Y", 0.3432, 0.5246, 0.1127], ["Y", 0.3877, 0.3662, 0.5543], ["O", 0.7532, 0.4518, 0.6316], ["O", 0.774, 0.5921, 0.4273], ["O", 0.3366, 0.7394, 0.7367], ["O", 0.4862, 0.4412, 0.9721], ["Y", 0.1802, 0.6663, 0.6366], ["Sc", 0.4008, 0.849, 0.5867], ["O", 0.5883, 0.9941, 0.7151], ["O", 0.1714, 0.9093, 0.0675], ["Sc", 0.5025, 0.0111, 0.28], ["O", 0.2923, 0.7434, 0.492], ["Sc", 0.0914, 0.0656, 0.232], ["Sc", 0.3007, 0.2889, 0.2818], ["Y", 0.7166, 0.0868, 0.5751], ["Sc", 0.0292, 0.9178, 0.4754], ["Sc", 0.8659, 0.3247, 0.1654], ["Sc", 0.2864, 0.1011, 0.4937], ["O", 0.4065, 0.2089, 0.4102], ["O", 0.737, 0.4589, 0.1454], ["O", 0.8581, 0.1568, 0.9837], ["O", 0.0002, 0.328, 0.5224], ["Sc", 0.9076, 0.6841, 0.5144], ["O", 0.4083, 0.9348, 0.9344], ["O", 0.8288, 0.6448, 0.9316], ["Y", 0.7994, 0.8142, 0.0647], ["O", 0.7898, 0.2565, 0.4427], ["O", 0.9589, 0.7764, 0.37], ["O", 0.6514, 0.9454, 0.1695], ["O", 0.9438, 0.6713, 0.1427], ["Sc", 0.8923, 0.2937, 0.8697], ["O", 0.4244, 0.1347, 0.1579], ["O", 0.196, 0.4009, 0.1733], ["O", 0.2924, 0.145, 0.8924], ["O", 0.4463, 0.3723, 0.2062], ["Y", 0.3994, 0.5564, 0.8216], ["O", 0.6316, 0.0675, 0.3904], ["O", 0.4023, 0.8894, 0.1879], ["Y", 0.5522, 0.2715, 0.0688], ["O", 0.6596, 0.6932, 0.1393], ["O", 0.2508, 0.2353, 0.6253], ["O", 0.8174, 0.942, 0.7018], ["O", 0.5676, 0.2313, 0.5906], ["O", 0.4953, 0.4567, 0.6854]]}, "run_times": ["r²SCAN and HSE06 on the channel's crystal in our DFT code (8 atoms): 46 s on 16 vCPUs (Intel Xeon).", "melt, quench and vibrations of the glass with PET-MAD, 6 runs (100 atoms): 1,968 to 2,043 s each on 4 vCPUs (AMD EPYC).", "r²SCAN relaxation of the glass in our DFT code, 6 runs (100 atoms): 74 to 296 s each on 16 vCPUs (AMD EPYC).", "levels of the glass in our DFT code, once with HSE06 and twice with dielectric-dependent PBE0, 6 runs (100 atoms): 212 to 437 s each on 16 vCPUs (AMD EPYC, Intel Xeon).", "melt and quench of the insulator on the channel with PET-MAD, 10 runs (230 atoms): 537 to 1,473 s each on 16 vCPUs (AMD EPYC, Intel Xeon).", "r²SCAN relaxation of the stack in our DFT code, 10 runs (230 atoms): 190 to 780 s each on 16 vCPUs (AMD EPYC, Intel Xeon)."]}